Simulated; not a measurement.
{"formula": "HfTiO4", "space_group": "P-1", "property": "point defect", "of": {"defect": "Ti vacancy"}, "method": {"name": "r²SCAN supercell at one k-point, searched from several starting structures in PBEsol, corrected for its size, and set against HSE06's band edges, with the energies of the states that are stable or nearly so from a larger supercell of 192 atoms", "program": "VASP 6.6.1, with our DFT code for the band edges and the permittivity, and pydefect 0.10.1 for the correction", "known_error": "This sort of defect wasn't checked systematically, but donors' levels deeper than 0.1 eV were 0.4 eV from measured ones on average, and anion vacancies' 0.6 eV; formation energies were 0.5 eV off for Schottky and Frenkel pairs, nearly all in halides, and a like calculation of neutral oxygen vacancies was 0.8 eV off; those tests had no larger supercell."}, "notes": ["Charges from +4 to −4 were calculated, in a supercell of 96 atoms whose images lie 10.7 Å apart. There, at one mean-value k-point, away from Γ, VASP relaxed 87 defect structures with PBEsol, and then, with r²SCAN, the best at each charge that the defect held. A relaxation stops, often at its first step in the second functional, once it is predicted to gain under 4 meV more in the first or 8 meV in the second, and that gain is counted. One that runs out of steps may have up to 50 meV left. The size correction (after Kumagai and Oba) uses a static permittivity of 18 to 30 by axis.", "At a charge of −2 or above, the vacancy's holes can bond the anions around it in many ways. So further starting structures brought those anions together, or moved one towards the empty site. The most promising new structures, if any, were also relaxed in r²SCAN, and count where it finds them clearly lower. A still lower one isn't ruled out.", "The remaining notes are on the crystal's structure and ground state.", "In a wide-gap oxide of Ti, V, Nb, Ta, Mo or W, the gap in r²SCAN is typically 0 to 15% below the measured edge of absorption, by our tests."], "values": {"host_band_gap_eV": 4.92, "stable_charges": null, "transition_levels": [{"charges": "+1/-1", "above_valence_band_eV": null, "below_conduction_band_eV": null}, {"charges": "-1/-2", "above_valence_band_eV": 1.89, "below_conduction_band_eV": 3.02}, {"charges": "-2/-4", "above_valence_band_eV": 2.15, "below_conduction_band_eV": 2.77}], "formation_energy_with_fermi_level_at_valence_band_top_eV": {"+1": 5.29, "-1": 8.21, "-2": 10.11, "-3": 12.41, "-4": 14.4}, "formation_energy_with_fermi_level_in_mid_gap_eV": 4.57, "growth_for_these_energies": {"favours_the_defect": "most", "chemical_potentials_from_elements_at_0_K_eV": {"Ti": -7.78}, "in_equilibrium_with": ["the phases into which the crystal would decompose, in its place", "O₂ gas at 1000 K and 1 bar", "solid TiO₂ from the Materials Project"]}, "opposite_growth": {"chemical_potentials_from_elements_at_0_K_eV": {"Ti": -1.98}, "in_equilibrium_with": ["the phases into which the crystal would decompose, in its place", "solid TiO₂ from the Materials Project", "solid Ti₅O₉"], "adds_to_formation_energy_eV": 5.8}, "unpaired_electrons": {"+1": 1, "-1": 1, "-2": 0, "-4": 0}}, "structure": {"cell": {"a": 4.88, "b": 5.021, "c": 5.354, "alpha": 94.65, "beta": 92.22, "gamma": 94.22}, "sites": [["Hf", "2i", 0.0248, 0.2801, 0.2184], ["Ti", "2i", 0.473, 0.2427, 0.6911], ["O", "2i", 0.218, 0.0831, 0.8826], ["O", "2i", 0.2474, 0.5915, 0.0779], ["O", "2i", 0.2557, 0.524, 0.5628], ["O", "2i", 0.291, 0.0434, 0.3849]], "relaxed_in": "r²SCAN", "starting_structure": "an ordered model of a disordered alloy, made by putting other elements into a structure from the Materials Project or the Crystallography Open Database and relaxing it with the learned potential PET-OMat"}, "ground_state": {"method": "r²SCAN", "program": "our DFT code", "energy_above_hull_meV_per_atom": 16, "magnetic_order": "none"}, "notes_on_the_results": {"notes": ["Aligned by the mean electrostatic potential, HSE06's valence-band top lies 0.67 eV below r²SCAN's, and its conduction-band bottom 0.63 eV above r²SCAN's, whose gap is 3.61 eV with the supercell's settings. These values leave out spin–orbit coupling, which hardly changes the ground state's gap. Unless it is said below, a deep level stays put while those edges move, so its depth changes by that edge's shift.", "With r²SCAN, VASP also relaxed the states that are stable or nearly so in a larger supercell, of 192 atoms whose images lie 13.5 Å apart, and corrected them likewise. That changed their energies by +0.17 eV at +4, +0.05 eV at +3, +0.06 eV at +2, +0.04 eV at +1, +0.05 eV at 0, −0.06 eV at −1, +0.05 eV at −2, +0.13 eV at −3 and +0.23 eV at −4. The results include those changes, while the structures, the relaxation that follows a capture and any other state's energy are the first cell's. Counting from the valence-band top, the first cell alone gave (+4/+3) at 0.45 eV; (+3/+1) at 0.77 eV; (+1/−1) at 1.51 eV; (−1/−2) at 1.79 eV; (−2/−4) at 2.06 eV. Not all of that is settled. A still larger cell might move (+4/+3), (−1/−2) and the formation energy by up to as much again, either way.", "The level (−2/−4) takes more than one electron at once (negative U), and there the charge −3 lies 0.15 eV higher.", "At a charge of −4, its 5 nearest O (at first 1.82 to 1.99 Å away) move by 0.1 to 0.4 Å outwards. At a charge of −2, its 5 nearest O (at first 1.82 to 1.99 Å away) move by up to 0.3 Å outwards and 0.4 Å inwards, and two O have formed a bond of 1.49 Å. At a charge of −1, with one unpaired electron and 84% of the atoms' spin on two O, one O atom nearby moves 1.1 Å, and then has 1 O at 1.35 Å. At a charge of +1, with one unpaired electron and 74% of the atoms' spin on two O, one O atom nearby moves 1.9 Å, into the empty site, and then has 2 O at 1.33 to 1.41 Å. At a charge of +3, with three unpaired electrons and 69% of the atoms' spin on four O, one O atom nearby moves 1.6 Å, into the empty site, and then has 2 O at 1.30 to 1.43 Å.", "These energies put the crystal 16 meV per atom above its competing phases of other formulas, which is within the functional's error, so it is taken as level with them, which narrows the chemical potentials' range or fixes them.", "At a charge of −2 the defect can capture an electron from the conduction-band bottom, which frees 2.61 eV. Its luminescence isn't settled, since with the atoms held the charge of −3 didn't stay on the defect, so these numbers are only for information. The atoms then move, by 5.7 amu^½ Å in mass-weighted distance, and give 2.49 eV to phonons, so the emission peaks at 0.12 eV. Of that relaxation, 0.08 eV is the correction for the cell's size, mostly for the ions' polarisation beyond it. The motion and its forces are only those within the cell. By the forces that set off that motion, the phonons' mean energy is 12 meV, and so the Huang–Rhys factor is 205. That makes the band 0.41 eV wide at half its height in the cold, and 0.85 eV at 300 K. The two states' parabolas cross 0.00 eV up, which is the classical barrier to capture without light. Any error in HSE06's gap passes into these energies. This capture is at the level (−2/−3), 2.30 eV above the valence-band top and 2.61 eV below the conduction-band bottom. That isn't among the levels above, since the state at a charge of −3 misses being stable by 0.15 eV where it comes nearest. In that state, with one unpaired electron and 73% of the atoms' spin on one O, its 5 nearest O (at first 1.82 to 1.99 Å away) move by 0.1 to 0.3 Å outwards.", "At a charge of +3, but for the move of the valence-band top to HSE06's, holes are bound hardly more deeply than in the perfect crystal, if at all, and may lie on the host. So that charge isn't counted. A separate search, for the crystal's neutral vacancies, which our DFT code relaxed from a learned potential's guesses, found this defect lower without the larger supercell, with a formation energy at the valence-band top of 6.19 eV at a charge of 0. So which charges are stable isn't settled, nor is any level or energy that this undercuts. With the Fermi level at the conduction-band bottom, Hf on Ti's site and a distant vacancy of Hf together cost 0.8 eV less, so there this vacancy may turn into such a pair. Whether a charge more positive than +1 is stable isn't known, since that turns on an energy that this method can't give.", "These numbers aren't settled, and are only for information. The charges that came out stable are +4, +3, +1, −1, −2 and −4. With the Fermi level at the valence-band top, the formation energy came out at 3.43 eV at a charge of +4, 3.76 eV at +3, 4.66 eV at +2 and 6.83 eV at 0. Counted from the valence-band top, the runs put the level (+4/+3) at 0.33 eV, the level (+3/+1) at 0.77 eV and the level (+1/−1) at 1.46 eV.", "O₂ is taken as no richer than at 1000 K and 1 bar, and all else is at 0 K. With the Fermi level less than 1.31 eV below the conduction-band bottom its energy is below zero, so it would form until it had pushed the Fermi level back.", "The size correction reaches 1.7 eV in the first supercell, so the energy at a charge of −4 is less sure. Each charge's spin was chosen at a k-point that splits degenerate levels, and in PBEsol unless another came close there, so a higher one may be the true one. Only the nearest neighbours are listed, so longer bonds may be left out. In such a compound of Ti, HSE06's gap may be too wide as well as too narrow, and the levels' depths err with it. The edges' error also passes into the formation energies of charged states, and of those with a shallow or localised carrier."]}, "run_times": {"this_property": ["Our DFT code, r²SCAN single point (12 atoms, 80 k-points): 9 s on 4 vCPUs (Intel Xeon 6975P-C).", "Our DFT code, HSE06 single point with band energies (12 atoms, 48 k-points, bands at 8 k-points): 93 s on 16 vCPUs (AMD EPYC).", "Our DFT code, r²SCAN single point with band energies (12 atoms, 160 k-points, bands at 4 k-points): 17 s on 4 vCPUs (Intel Xeon 6975P-C).", "Our DFT code, r²SCAN DFPT Γ-point phonons, permittivity and Born charges with their ground state (12 atoms, 80 k-points, further k-points of its own for the field's response): 1.7 min on 4 vCPUs (Intel Xeon Platinum 8488C).", "pydefect, finite-size charge corrections, 93 runs: 2 to 4 s each on 4 vCPUs, summing to 3.8 min.", "Its runs, timed or not, include those on the perfect crystal, and any on an element, but not those behind its hull of competing phases."]}}